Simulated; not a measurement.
{"formula": "C4H7N5O", "space_group": "P-1", "property": "relaxed structure and formation energy", "method": {"name": "r²SCAN+rVV10", "program": "dft", "known_error": "On molecular and organic crystals with hydrogen in our tests, none with a Hubbard U, it put 14 formation energies 0.1 eV per atom below their measured enthalpies, and made volumes 5% too small, on average. Its competing phases and elements may have used any of our builds. Put on one zero, their energies agreed within 0.13 meV per atom in nine of ten, but about one magnetic run in fifty ended in another state."}, "notes": ["A learned potential took the relaxation's first steps, and DFT finished it. No distortion of lower symmetry was looked for, except any that an order of spins or orbitals brings, so the crystal may be unstable against one.", "The hull is built from a list of measured and predicted phases of these elements, in the same method. Most of those were relaxed by a learned potential and then loosely by DFT, which in a few left the potential's cell as it was.", "The formation energy leaves out zero-point energy, which matters with so much hydrogen, and in our tests those of compounds rich in N–H bonds lay 0.06 to 0.19 eV per atom below their measured enthalpies.", "The cohesive energy is relative to free atoms, and not to free molecules.", "An organic compound can lie far above the hull and still keep, since its bonds change only over high barriers.", "The groups are judged by their atoms' distances, and leave out bonds to metals.", "A label such as C1 counts that element's sites, in the structure's order.", "The formation energy is relative to graphite, H₂ molecules, O₂ molecules and N₂ molecules.", "Our list of phases has no other structure of this formula, so none was compared.", "In a crystal of molecules, the gap in r²SCAN+rVV10 was typically 35 to 45% narrower than by G₀W₀ in our tests."], "structure": {"cell": {"a": 5.119, "b": 7.58, "c": 8.38, "alpha": 67.45, "beta": 86.64, "gamma": 71.29}, "sites": [["C", "2i", 0.0284, 0.1299, 0.1244], ["C", "2i", 0.1089, 0.215, 0.4998], ["C", "2i", 0.2201, 0.6877, 0.9127], ["C", "2i", 0.2299, 0.7797, 0.3415], ["H", "2i", 0.1902, 0.5663, 0.0267], ["H", "2i", 0.2368, 0.4289, 0.3247], ["H", "2i", 0.2525, 0.6424, 0.8024], ["H", "2i", 0.4026, 0.7223, 0.9354], ["H", "2i", 0.3868, 0.4072, 0.6524], ["H", "2i", 0.4541, 0.1874, 0.3684], ["H", "2i", 0.4801, 0.1735, 0.8311], ["O", "2i", 0.2204, 0.1156, 0.0308], ["N", "2i", 0.03, 0.9677, 0.2747], ["N", "2i", 0.1463, 0.6634, 0.4839], ["N", "2i", 0.1922, 0.0309, 0.6207], ["N", "2i", 0.2572, 0.2812, 0.3632], ["N", "2i", 0.4649, 0.7226, 0.2705]], "relaxed_in": "r²SCAN+rVV10", "before_relaxation": {"source": "a measured one from the Crystallography Open Database", "space_group": "P-1", "cell": {"a": 5.252, "b": 7.691, "c": 8.491, "alpha": 67.23, "beta": 85.45, "gamma": 70.13}, "sites": [["C", "2i", 0.032, 0.128, 0.1254], ["C", "2i", 0.1043, 0.2133, 0.5022], ["C", "2i", 0.2151, 0.6903, 0.9122], ["C", "2i", 0.2325, 0.7802, 0.3411], ["H", "2i", 0.1917, 0.5818, 0.0147], ["H", "2i", 0.235, 0.4058, 0.3357], ["H", "2i", 0.2425, 0.6486, 0.8149], ["H", "2i", 0.3733, 0.7213, 0.9315], ["H", "2i", 0.404, 0.3906, 0.6635], ["H", "2i", 0.423, 0.2007, 0.3685], ["H", "2i", 0.487, 0.1884, 0.8146], ["O", "2i", 0.2229, 0.1136, 0.0334], ["N", "2i", 0.0343, 0.9667, 0.2749], ["N", "2i", 0.1501, 0.6645, 0.482], ["N", "2i", 0.1875, 0.031, 0.6213], ["N", "2i", 0.2513, 0.2798, 0.3656], ["N", "2i", 0.4673, 0.7239, 0.2711]]}}, "values": {"formation_energy_eV_per_atom": -0.241, "energy_above_hull_meV_per_atom": 131, "cohesive_energy_eV_per_atom": 4.6, "band_gap_eV": 2.91, "gap_is_direct": false, "least_direct_gap_eV": 3.22, "density_g_per_cm3": 1.65, "volume_Å3_per_atom": 8.34, "magnetic_order": "none", "covalent_groups_of_non_metals_per_formula_unit": {"C4H7N5O": 1}, "dimensions_of_bonding": 0, "is_polar": false, "nearest_neighbours_Å": {"H–N": 1.01, "C–H": 1.09, "C–O": 1.22, "C–N": 1.32}, "neighbours": {"C1": "1 O at 1.22 Å, 1 N at 1.38 Å and 1 C at 1.49 Å", "C2 and C4": "3 N at 1.32 to 1.38 Å", "C3": "3 H at 1.09 Å and 1 C at 1.49 Å", "H1, H3 and H4": "1 C at 1.09 Å", "H2": "1 N at 1.01 Å, facing 1 N at 2.52 Å (N–H···N 133°)", "H5": "1 N at 1.03 Å, facing 1 N at 1.96 Å (N–H···N 172°)", "H6": "1 N at 1.02 Å, facing 1 N at 2.00 Å (N–H···N 170°)", "H7": "1 N at 1.01 Å, facing 1 O at 2.08 Å (N–H···O 148°)", "O": "1 C at 1.22 Å", "N1": "2 C at 1.38 Å and 1 N at 1.39 Å", "N2": "2 C at 1.33 and 1.37 Å (104° apart)", "N3": "1 C at 1.32 Å and 1 N at 1.39 Å (C–N–N 102°)", "N4 and N5": "2 H at 1.01 to 1.03 Å (115 to 120° apart) and 1 C at 1.33 to 1.36 Å"}, "lowest_mixture_of_other_formulas": [{"formula": "C3H6N6", "space_group": "P2_1/c", "share_of_atoms": 0.588, "formation_energy_eV_per_atom": -0.23}, {"formula": "NH4CH2O2N", "space_group": "Ibam", "share_of_atoms": 0.324, "formation_energy_eV_per_atom": -0.731, "structure_is_from": "the Materials Project"}, {"formula": "C", "share_of_atoms": 0.088}], "energy_above_that_mixture_meV_per_atom": 131}, "measured": ["Measured at 100 K: a = 5.252 Å, b = 7.691 Å, c = 8.491 Å, α = 67.23°, β = 85.45° and γ = 70.13° (Haiges et al., Dalton Transactions, 2015; COD 7034617). The relaxed volume is 4.5% smaller. In the measured cell, the relaxed fractional coordinates put every atom but H within 0.04 Å of its measured place, and every H within 0.17 Å. A measured place of H is often rough, above all where it was found with X-rays, which hardly see H and put it too near the atom that it is bonded to.", "Measured: volume 8.73 Å³/atom (100 K, diffraction)."], "notes_on_the_results": {"notes": ["The strongest bonds, judged by their lengths, form separate C₄H₇ON₅ groups, and the shortest contact between those is H–N at 1.96 Å. Between atoms other than H it is O–O at 2.97 Å.", "The relaxed crystal is itself among the listed phases, and the Materials Project or the COD lists a sample in its space group.", "No moments survive from a start with parallel spins.", "The band gap is indirect, from the zone-boundary point k = (0, 0.5, 0.5) to the zone-boundary point k = (0.5, 0.5, 0). The least direct gap lies at a point near k = (0.15, 0.18, −0.08). Here k is in the reciprocal axes of the conventional cell."]}, "run_times": {"relaxation_and_ground_state": ["The learned potential PET-MAD, first guess at the structure, which DFT may not use (34 atoms): 24 s on 4 vCPUs (AMD EPYC).", "r²SCAN+rVV10 single point (34 atoms, 36 k-points, spin-polarised): 10 s on 16 vCPUs (AMD EPYC).", "r²SCAN+rVV10 relaxation, 2 runs (34 atoms): 13 s (160 k-points, 2 steps) and 22 s (36 k-points, 14 steps) on 16 vCPUs (AMD EPYC).", "r²SCAN+rVV10 single point with band energies, 3 runs (34 atoms, 36 k-points): from 7 s (bands at 44 k-points) to 9 s (bands at 156 k-points) on 16 vCPUs, summing to 24 s.", "Together these used 20 vCPU-minutes."]}}